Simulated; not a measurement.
{"material": "LaNi₅ on α-Ga₂O₃(0001)", "family": "contacts to zinc oxide and gallium oxide", "design": {"semiconductor": "alpha-Ga2O3", "face": "(0001)", "contact": "LaNi5"}, "name": "LaNi₅ on α-Ga₂O₃(0001)", "semiconductor": "alpha-Ga2O3", "semiconductor_face": "(0001)", "contact": "LaNi5", "contact_structure": "relaxed from COD 1000025", "contact_space_group": "P6/mmm", "spin": "parallel moments", "terminating_element": null, "segregated_element": null, "method": "Periodic cells of alternating semiconductor and contact, each with two interfaces and its own orientation of the contact, which takes the strain. The learned potential PET-MAD chose each cell's endings and arrangement. Our DFT code then relaxed all but the semiconductor's middle in r²SCAN (PAW, 480 eV). A barrier joins r²SCAN's Fermi level to the bulk's HSE06 band edges through the electrostatic potential in that middle, with spin–orbit coupling in the valence edge. It and the interface energy are means of the cell's two interfaces. The interface energy is against the bulk semiconductor and the strained contact, whose strain energy is the learned potential's, at the chemical potentials given, which are in the middle of any range that is left free, and against the pure element for any added atoms. That with no reservoir has each cell at the potentials that favour it least, of those that the two crystals allow. A relaxation has settled once its forces are under 0.12 eV/Å and the next step promises under 0.03 eV, or once they are under 0.35 eV/Å and two steps have gained under 0.03 eV.", "check_against_measurements": {"summary": "This method failed its comparison with measurements on such contacts. Against published electron barriers of 28 contacts on ZnO and β-Ga₂O₃, it was 0.57 eV off (root mean square), and 0.28 eV too low on average. The difference between two contacts was 0.75 eV off, which is worse than the 0.25 eV of predicting none, as it makes barriers vary with the metal far more than measured ones do. Compounds and interface energies are unchecked. That comparison came before the search was made to favour stoichiometric faces, and a rerun of most of its cases was still worse than predicting none. The calculated gaps of ZnO and β-Ga₂O₃ are only 2.50 and 4.19 eV, against a measured 3.35 (as quoted in Allen's thesis, University of Canterbury, 2008) and 4.88 (as quoted by Mock et al., Physical Review B 96, 245205, 2017), so hole barriers are probably too low. So these values are this method's, and aren't known to be a real contact's.", "properties": {}}, "notes": ["every interface is clean and at 0 K; the search lets the outer 3 to 4 Å of each crystal mix, which for a reactive metal can take up most or all of the contact, as that may be only 11 Å thick", "the search is short and can miss the lowest arrangement, and the barriers have no image lowering or band bending", "the k-mesh is shifted to leave out the zone's centre, so states at a band's very edge aren't sampled; a negative barrier means that the Fermi level lies in the band, and its size is rough", "VASP supplied the band edges' small steps from the k-mesh to the true extrema, and the spin–orbit shift", "in choosing the cells, any more or less O than a stoichiometric face has was priced at whichever end of the semiconductor's range of chemical potentials favours it least", "the learned potential has no spin; in r²SCAN the moments were set parallel and no other order was tried, though the real crystal may be antiferromagnetic or nonmagnetic"], "caution": "Some of these results are doubtful; see the notes after them.", "electron_barrier_eV": 0.91, "hole_barrier_eV": 3.71, "hse06_band_gap_eV": 4.62, "interface_energy_J_per_m2": -1.7, "interface_energy_with_no_reservoir_J_per_m2": 0.11, "values_are": "means over the cells", "cells_without_a_result": 0, "barrier_standard_error_eV": 0.27, "barrier_standard_error_is": "from the 0.27 eV by which such a contact's cells usually scatter", "chemical_potentials_against_the_elements_eV": {"Ga": -2.59, "O": -1.72, "La": -0.71, "Ni": -0.14}, "cells": [{"contact_face": "(0001)", "contact_strains_percent": [0.5, 0.5], "area_angstrom2": 43.0, "formula": "Ga34La10Ni30O55", "electron_barrier_eV": 0.91, "hole_barrier_eV": 3.71, "interface_energy_J_per_m2": -1.7, "rough_electron_barriers_at_the_semiconductors_upper_and_lower_faces_from_the_field_in_its_middle_eV": [1.06, 0.76], "k_mesh": [6, 4, 1], "largest_force_eV_per_angstrom": 0.073, "relaxation_settled": true, "thickest_mixed_layer_angstrom": 1.6, "contact_atoms": 40, "contact_atoms_over_3.6_angstrom_from_the_semiconductors": 27, "structure_from_the_learned_potential": {"lattice_angstrom": [[4.984, 0.0, 0.0], [0.0, 8.633, 0.0], [-0.073, -2.65, 34.764]], "species": ["Ni", "Ni", "Ni", "Ni", "Ni", "Ni", "O", "Ni", "La", "La", "La", "O", "O", "O", "O", "O", "O", "Ga", "Ga", "Ga", "Ga", "O", "O", "O", "O", "O", "O", "Ga", "Ga", "Ga", "Ga", "O", "O", "O", "O", "O", "O", "Ga", "Ga", "Ga", "Ga", "O", "O", "O", "O", "O", "O", "Ga", "Ga", "Ga", "Ga", "O", "O", "O", "O", "O", "O", "Ga", "Ga", "Ga", "Ga", "O", "O", "O", "O", "O", "O", "Ga", "Ga", "Ga", "Ga", "O", "O", "O", "O", "O", "O", "Ga", "Ga", "Ga", "Ga", "O", "O", "O", "O", "O", "O", "Ga", "Ga", "Ga", "Ga", "O", "O", "O", "O", "O", "O", "Ga", "Ga", "La", "La", "Ni", "Ni", "La", "Ni", "Ni", "Ni", "Ni", "Ni", "Ni", "Ni", "La", "La", "Ni", "Ni", "Ni", "Ni", "Ni", "Ni", "Ni", "Ni", "Ni", "Ni", "La", "La", "Ni", "Ni", "Ni", "Ni"], "cartesian_positions_angstrom": [[1.294, 3.366, -13.032], [3.816, 7.613, -13.007], [1.374, 7.623, -13.01], [3.868, 3.386, -12.995], [2.604, 5.515, -12.982], [0.095, 1.195, -12.916], [0.093, 8.285, -11.762], [2.515, 3.996, -11.225], [0.148, 5.717, -10.96], [2.597, 7.954, -10.183], [0.016, 2.422, -10.097], [2.136, 3.226, -9.613], [1.748, 5.95, -9.144], [4.418, 7.104, -9.079], [4.409, 4.483, -9.066], [1.294, 0.68, -8.973], [3.698, 1.046, -8.928], [2.641, 4.481, -8.276], [4.905, 8.569, -7.948], [0.124, 5.767, -7.734], [2.445, 1.405, -7.498], [3.267, 2.992, -6.862], [1.046, 4.305, -6.861], [3.337, 5.635, -6.803], [0.792, 7.304, -6.745], [0.73, 1.339, -6.638], [3.422, -0.028, -6.646], [0.0, 2.938, -5.917], [2.505, 7.129, -5.886], [4.985, 0.022, -5.2], [2.497, 4.302, -5.392], [1.737, 8.49, -4.461], [4.211, 1.595, -4.474], [1.528, 2.891, -4.516], [4.235, 4.196, -4.549], [1.742, 5.861, -4.527], [4.011, 7.184, -4.479], [2.492, 1.439, -3.657], [0.0, 5.755, -3.657], [0.0, 2.878, -3.064], [2.492, 7.194, -3.064], [0.757, 4.445, -2.24], [3.249, 2.75, -2.24], [0.979, 1.439, -2.24], [3.249, 0.128, -2.24], [0.757, 7.066, -2.24], [3.471, 5.755, -2.24], [2.492, 4.316, -1.417], [0.0, 0.0, -1.417], [2.492, 1.439, -0.823], [0.0, 5.755, -0.823], [4.228, 1.311, 0.0], [1.736, 3.006, 0.0], [4.005, 4.316, 0.0], [1.736, 5.627, 0.0], [4.228, 7.322, 0.0], [1.513, 8.633, 0.0], [0.0, 2.878, 0.823], [2.492, 7.194, 0.823], [2.492, 4.316, 1.417], [4.984, 8.633, 1.417], [3.249, 5.884, 2.24], [0.757, 4.188, 2.24], [3.471, 2.878, 2.24], [0.757, 1.567, 2.24], [3.249, 8.505, 2.24], [0.979, 7.194, 2.24], [0.0, 5.755, 3.064], [2.492, 1.439, 3.064], [0.0, 2.878, 3.657], [2.492, 7.194, 3.657], [1.739, 2.749, 4.496], [4.231, 4.447, 4.492], [1.507, 5.756, 4.493], [4.228, 7.06, 4.492], [1.738, 0.134, 4.496], [4.004, 1.438, 4.494], [2.494, 4.321, 5.248], [4.984, 8.63, 5.254], [-0.0, 5.752, 5.917], [2.491, 1.443, 5.919], [0.796, 7.311, 6.743], [3.243, 5.668, 6.744], [3.437, 8.612, 6.754], [0.758, 1.367, 6.766], [3.298, 2.97, 6.766], [0.928, 4.283, 6.76], [2.493, 7.213, 7.759], [0.001, 2.861, 7.826], [2.484, 4.288, 7.948], [0.006, 0.02, 7.971], [1.786, 5.784, 8.998], [4.105, 7.262, 9.027], [1.612, 8.54, 9.054], [4.076, 4.205, 9.054], [4.271, 1.429, 9.1], [1.587, 3.012, 9.1], [0.02, 5.713, 9.62], [2.484, 1.47, 9.758], [0.022, 8.363, 11.079], [2.527, 4.723, 11.077], [0.04, 5.773, 12.014], [2.502, 1.3, 12.097], [0.024, 2.8, 12.497], [2.498, 7.229, 13.096], [0.019, 7.187, 13.93], [1.31, 5.074, 13.939], [3.728, 5.073, 13.933], [3.75, 0.624, 13.982], [2.516, 2.866, 13.983], [1.273, 0.623, 13.99], [2.514, 7.168, 15.972], [0.025, 2.858, 16.053], [0.023, 5.718, 15.908], [2.516, 1.422, 15.938], [0.019, 8.624, 15.945], [2.52, 4.288, 15.916], [3.761, 5.022, 17.874], [1.268, 0.69, 17.906], [3.758, 0.69, 17.902], [1.271, 5.023, 17.874], [0.022, 7.173, 17.864], [2.518, 2.86, 17.892], [2.511, 7.175, 19.952], [0.03, 2.857, 19.848], [0.024, 5.775, 19.796], [2.525, 1.424, 19.827], [0.011, 8.545, 19.858], [2.521, 4.32, 19.837]]}, "structure_relaxed_in_r2scan": {"lattice_angstrom": [[4.984, 0.0, 0.0], [0.0, 8.633, 0.0], [-0.085, -2.644, 34.848]], "species": ["Ni", "Ni", "Ni", "Ni", "Ni", "Ni", "O", "Ni", "La", "La", "La", "O", "O", "O", "O", "O", "O", "Ga", "Ga", "Ga", "Ga", "O", "O", "O", "O", "O", "O", "Ga", "Ga", "Ga", "Ga", "O", "O", "O", "O", "O", "O", "Ga", "Ga", "Ga", "Ga", "O", "O", "O", "O", "O", "O", "Ga", "Ga", "Ga", "Ga", "O", "O", "O", "O", "O", "O", "Ga", "Ga", "Ga", "Ga", "O", "O", "O", "O", "O", "O", "Ga", "Ga", "Ga", "Ga", "O", "O", "O", "O", "O", "O", "Ga", "Ga", "Ga", "Ga", "O", "O", "O", "O", "O", "O", "Ga", "Ga", "Ga", "Ga", "O", "O", "O", "O", "O", "O", "Ga", "Ga", "La", "La", "Ni", "Ni", "La", "Ni", "Ni", "Ni", "Ni", "Ni", "Ni", "Ni", "La", "La", "Ni", "Ni", "Ni", "Ni", "Ni", "Ni", "Ni", "Ni", "Ni", "Ni", "La", "La", "Ni", "Ni", "Ni", "Ni"], "cartesian_positions_angstrom": [[1.32, 3.35, -13.038], [3.82, 7.607, -13.02], [1.386, 7.616, -13.026], [3.869, 3.372, -13.003], [2.608, 5.502, -12.974], [0.098, 1.187, -12.957], [0.106, 8.276, -11.711], [2.536, 3.977, -11.193], [0.148, 5.704, -11.011], [2.607, 7.941, -10.179], [0.038, 2.396, -10.126], [2.081, 3.227, -9.556], [1.726, 5.952, -9.095], [4.397, 7.094, -9.037], [4.392, 4.462, -9.069], [1.315, 0.659, -8.949], [3.717, 1.072, -8.906], [2.645, 4.487, -8.267], [4.905, 8.567, -7.949], [0.134, 5.763, -7.761], [2.448, 1.413, -7.505], [3.26, 2.992, -6.826], [1.031, 4.312, -6.83], [3.339, 5.626, -6.778], [0.78, 7.307, -6.717], [0.733, 1.341, -6.622], [3.421, -0.022, -6.629], [-0.001, 2.94, -5.914], [2.504, 7.127, -5.892], [4.988, 0.016, -5.211], [2.495, 4.303, -5.395], [1.734, 8.492, -4.444], [4.217, 1.585, -4.456], [1.526, 2.896, -4.494], [4.23, 4.192, -4.524], [1.748, 5.862, -4.506], [4.008, 7.187, -4.463], [2.492, 1.439, -3.657], [0.0, 5.755, -3.657], [0.0, 2.878, -3.064], [2.492, 7.194, -3.064], [0.757, 4.445, -2.24], [3.249, 2.75, -2.24], [0.979, 1.439, -2.24], [3.249, 0.128, -2.24], [0.757, 7.066, -2.24], [3.471, 5.755, -2.24], [2.492, 4.316, -1.417], [0.0, 0.0, -1.417], [2.492, 1.439, -0.823], [0.0, 5.755, -0.823], [4.228, 1.311, 0.0], [1.736, 3.006, 0.0], [4.005, 4.316, 0.0], [1.736, 5.627, 0.0], [4.228, 7.322, 0.0], [1.513, 8.633, 0.0], [0.0, 2.878, 0.823], [2.492, 7.194, 0.823], [2.492, 4.316, 1.417], [4.984, 8.633, 1.417], [3.249, 5.884, 2.24], [0.757, 4.188, 2.24], [3.471, 2.878, 2.24], [0.757, 1.567, 2.24], [3.249, 8.505, 2.24], [0.979, 7.194, 2.24], [0.0, 5.755, 3.064], [2.492, 1.439, 3.064], [0.0, 2.878, 3.657], [2.492, 7.194, 3.657], [1.742, 2.75, 4.473], [4.226, 4.449, 4.468], [1.507, 5.752, 4.47], [4.233, 7.064, 4.469], [1.733, 0.136, 4.472], [4.003, 1.435, 4.472], [2.493, 4.32, 5.253], [4.983, 8.631, 5.258], [-0.001, 5.752, 5.919], [2.49, 1.441, 5.921], [0.799, 7.312, 6.718], [3.239, 5.667, 6.718], [3.441, 8.61, 6.725], [0.748, 1.364, 6.731], [3.296, 2.978, 6.732], [0.932, 4.282, 6.731], [2.494, 7.214, 7.768], [-0.002, 2.86, 7.825], [2.483, 4.29, 7.94], [0.008, 0.017, 7.961], [1.781, 5.775, 8.97], [4.109, 7.256, 8.986], [1.618, 8.544, 9.019], [4.08, 4.208, 9.017], [4.255, 1.429, 9.052], [1.585, 2.998, 9.05], [0.022, 5.711, 9.626], [2.479, 1.476, 9.766], [0.005, 8.365, 11.083], [2.528, 4.71, 11.098], [0.032, 5.793, 12.02], [2.502, 1.304, 12.103], [0.026, 2.799, 12.507], [2.504, 7.208, 13.126], [0.018, 7.182, 13.947], [1.303, 5.078, 13.961], [3.723, 5.079, 13.959], [3.739, 0.624, 13.999], [2.514, 2.868, 14.018], [1.281, 0.621, 14.004], [2.511, 7.171, 16.023], [0.02, 2.852, 16.083], [0.021, 5.722, 15.935], [2.512, 1.412, 15.968], [0.017, 8.61, 15.964], [2.514, 4.306, 15.94], [3.76, 5.012, 17.911], [1.26, 0.691, 17.939], [3.761, 0.691, 17.936], [1.266, 5.012, 17.912], [0.018, 7.166, 17.909], [2.512, 2.86, 17.92], [2.507, 7.168, 20.0], [0.022, 2.848, 19.902], [0.016, 5.757, 19.856], [2.519, 1.432, 19.876], [0.006, 8.545, 19.91], [2.516, 4.308, 19.89]]}}], "notes_on_the_results": {"notes": ["in cell 1 the two interfaces together hold much more O than the semiconductor's formula gives, as the search could add and remove atoms; a real contact with less O to draw on could have another barrier", "in its cell the two crystals have mixed, so the interface isn't abrupt: the barrier there is that of the mixed layer found, and not of the contact's own crystal and face, and the interface energy includes the heat of that reaction, as far as this thin cell and short search let it go", "the search could add or remove atoms at the chemical potentials given, as if from a reservoir, and the interface energy includes what that gained; had the two crystals been their only source, with pure elements left over, the same cells would give 0.11 J/m², or less if those elements reacted in turn"]}, "run_times": ["structure search with the learned potential PET-MAD (129 atoms): 848 s on 16 vCPUs (AMD EPYC).", "r²SCAN relaxation in our DFT code (129 atoms): 877 s on 16 vCPUs (Intel Xeon).", "r²SCAN single point in our DFT code (129 atoms): 5,188 s on 16 vCPUs (Intel Xeon)."]}